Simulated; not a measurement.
{"formula": "SrMgAgAl2", "space_group": "Imm2", "property": "optical response and colour of a metal", "method": {"name": "r²SCAN", "program": "dft", "known_error": "In our tests on 21 metals, its reflectance near 633 nm missed the measured one by 4 percentage points in the median, but by 19 to 28 in copper, TiN and AuAl₂, and in an earlier test by 38 in VN."}, "notes": ["The spectrum is that of independent particles, without local fields or spin–orbit coupling. The free electrons' damping isn't calculated, but taken as 0.1 eV. The transitions between bands are smeared by 0.1 eV, and their lifetimes, which would smooth peaks and dips, are left out.", "A reflectance is a flat surface's at normal incidence, and the colour is that of its mirror reflection in daylight. They and ε are means over polarisations. The film is free-standing and has that mean ε, and the sunlight is AM1.5G. The sphere is far smaller than the wavelength, and a value for a range is a mean over photon energy. The dip is the lowest clear local minimum from 390 to 750 nm, and its place is only rough.", "r²SCAN puts the filled d bands of Ag too high, so any transitions from them begin too low, in a true metal by some tenths of an eV.", "The lowest plasmon is taken as the first energy at which ε₁ rises through zero with an ε₂ under 2, or under 5 if that zero is sharp. The strongest peak of energy loss can lie far higher. Over 8 eV ε₁ often grazes zero, so the plasmon can be many eV wide, and another zero could have counted. Its energy hasn't been tested against measurement."], "structure": {"cell": {"a": 4.433, "b": 4.548, "c": 11.593}, "sites": [["Sr", "2a", 0, 0, 0], ["Mg", "2b", 0, 0.5, 0.2497], ["Ag", "2a", 0, 0, 0.6139], ["Al", "2a", 0, 0, 0.3882], ["Al", "2b", 0, 0.5, 0.7514]], "relaxed_in": "r²SCAN", "starting_structure": "a calculated one from the Alexandria database"}, "values": {"unscreened_plasma_energy_of_free_electrons_eV": 5.19, "least_unscreened_plasma_energy_over_polarisations_eV": 4.72, "polarisation_of_plasmon_and_onset": "along c", "lowest_plasmon_eV": 11.28, "interband_onset_eV": null, "reflectance_percent": {"450 nm": 58, "550 nm": 62, "633 nm": 59, "650 nm": 57}, "permittivity_at_633_nm": {"ε1": -1.5, "ε2": 23}, "dip_in_reflectance": {"wavelength_nm": 700, "reflectance_percent": 54}, "interband_ε2": {"0.5 eV": 36, "0.75 eV": 22, "1 eV": 17, "1.25 eV": 23, "1.5 eV": 22, "2 eV": 23, "3 eV": 11, "5 eV": 3.4}, "plasmonic_quality_−ε1/ε2_at_633_nm": 0.06, "colour_CIELAB": {"L*": 82, "a*": -2, "b*": 3, "C*": 4}, "sunlight_absorbed_by_an_opaque_piece_percent": 37, "daylight_through_a_10_nm_film_percent": 22, "width_of_hyperbolic_range_eV": 0.0, "absorption_of_a_small_sphere_in_water_um2_per_um3": {"400 to 700 nm": 18, "700 to 1350 nm": 6.2}, "mean_interband_ε2_from_800_to_2500_nm": 23}, "ground_state": {"method": "r²SCAN", "program": "dft", "energy_above_hull_meV_per_atom": 22, "magnetic_order": "none"}, "notes_on_the_results": {"notes": ["The free electrons' plasma energy is 5.19 eV (4.7 along a, 5.0 along b and 5.8 along c). The plasmon is given for light polarised along c, where the crystal conducts best. With the transitions between bands, the lowest plasmon lies at 11.28 eV, where that polarisation's ε₁ rises through zero and ε₂, with the free electrons' part, is 0.47.", "Up to 8 eV, the mean ε₂ of the transitions between bands has local peaks of 24 at 1.4 eV and 23 at 2.0 eV. For light polarised along c, the ε₂ of the transitions between bands is already over 1 at 0.3 eV, the lowest energy that is looked at, so no onset is given. A clear window, in which it stays under 1 just above the plasmon, is looked for only where the plasmon lies under 5 eV.", "At 633 nm, by axis, ε is 4.2 + 32i along a, −2.7 + 24i along b and −5.9 + 13i along c.", "The absorption of a small sphere of it in water has no strong, clear peak between 0.5 and 5 eV, but rises to 156 μm² per μm³ by 5 eV. The sphere's plasmon needs ε₁ near −3.5 and a small ε₂.", "From 0.98 eV to 1.41 eV, ε₁ is negative for one polarisation and positive for another, and that is the widest of several such stretches. But to count as hyperbolic it has to be larger in size than ε₂ in both, and no such range is 0.05 eV wide. Within that stretch it comes nearest at 1.16 eV, where ε is 9.3 + 25i along a, 1.6 + 23i along b and −21 + 18i along c."]}, "run_times": {"this_property": ["r²SCAN single point with independent-particle optics (5 atoms, 480 k-points, 240-point k-mesh for the optics, 63 bands, k·p interpolation between the k-points): 55 s on 4 vCPUs (AMD EPYC)."]}}